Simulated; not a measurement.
{"formula": "PbTiO3", "space_group": "C2/c", "property": "point defect", "of": {"defect": "N on O's site", "site": ["O", "8f", 0.0962, 0.4388, 0.9158]}, "method": {"name": "HSE06 supercell at one k-point, with the atoms held where r²SCAN left them after a search in PBEsol, and corrected for its size", "program": "VASP 6.6.1, with our DFT code for the band gap and the permittivities, and pydefect 0.10.1 for the correction"}, "notes": ["In such a compound of Pb and Ti, HSE06's gap may be too wide as well as too narrow, and the levels' depths err with it.", "The remaining notes are on the crystal's structure and ground state.", "In a wide-gap oxide of Ti, V, Nb, Ta, Mo or W, the gap in r²SCAN is typically 0 to 15% below the measured edge of absorption, by our tests."], "caution": "Some of these results are doubtful; see the notes after them.", "structure": {"cell": {"a": 10.282, "b": 11.968, "c": 5.163, "beta": 88.39}, "sites": [["Pb", "8f", 0.1973, 0.1523, 0.2499], ["Ti", "4e", 0, 0.4304, 0.25], ["Ti", "4e", 0, 0.6977, 0.25], ["O", "8f", 0.0962, 0.4388, 0.9158], ["O", "8f", 0.102, 0.323, 0.4198], ["O", "8f", 0.1381, 0.2159, 0.8516]], "relaxed_in": "r²SCAN", "starting_structure": "a calculated one from the Alexandria database"}, "values": {"host_band_gap_eV": 3.85, "stable_charges": null, "transition_levels": [{"charges": "+3/+2", "above_valence_band_eV": 1.05, "below_conduction_band_eV": 2.8}, {"charges": "+2/-1", "above_valence_band_eV": null, "below_conduction_band_eV": null}]}, "ground_state": {"method": "r²SCAN", "program": "our DFT code", "energy_above_hull_meV_per_atom": 44, "magnetic_order": "none"}, "notes_on_the_results": {"notes": ["Charges from +3 to −1 were calculated, in a supercell of 60 atoms whose images lie 9.5 Å apart. There, at one mean-value k-point, away from Γ, VASP relaxed 18 defect structures with PBEsol, and then, with r²SCAN, the best at each charge that the defect held. A relaxation stops, often at its first step in the second functional, once it is predicted to gain under 4 meV more in the first or 8 meV in the second, and that gain is counted. One that runs out of steps may have up to 50 meV left. The size correction (after Kumagai and Oba) uses a static permittivity of 22 to 56 by axis. Of three sites it is on the one that is lowest at a charge of −1, by 0.08 and 0.31 eV in PBEsol. Its other charges were started only there, and on another site its levels may differ.", "VASP then ran HSE06 on six of the defect's structures and on the perfect cell, with the atoms held. Those are the states that were stable in r²SCAN or might become so, and the hybrid hasn't tested any other charge. The valence-band top is the perfect cell's highest level, moved by r²SCAN's step from its k-point to the true top, and the gap of 3.9 eV is HSE06's by our DFT code. These values leave out spin–orbit coupling, which narrows the ground state's gap by 0.09 eV.", "The study in r²SCAN has these doubts. The closed shell at a charge of +1 came out unstable beside a stable open one, from whose structure it wasn't started. So a lower form or spin of it may have been missed, and its energy and levels aren't settled. The hybrid ran only on its structures, so a level beside a charge of +1 isn't settled here either.", "As the Fermi level rises through the gap, the defect's charge seems to go from +3 to +2, then −1. (+3/+2) lies 1.05 eV above the valence-band top and 2.80 eV below the conduction-band bottom. (+2/−1) isn't settled, and came out 1.24 eV above the valence-band top and 2.61 eV below the conduction-band bottom. It takes more than one electron at once (negative U), and there the charge +1 lies 0.12 eV higher and 0 lies 0.42 eV higher.", "Counting from the valence-band top, the study from r²SCAN's energies, in the same gap, has (+3/+2) at 0.97 eV; (+2/−1) at 1.12 eV. Not all of that study's levels are settled.", "At a charge of −1, it has 3 Ti at 1.90 to 2.09 Å, where O had 3 Ti at 1.97 to 2.10 Å. At a charge of +2, with one unpaired electron and 59% of the atoms' spin on one N, it has 1 O at 1.39 Å and 2 Ti at 2.05 Å, where O had 3 Ti at 1.97 to 2.10 Å (of which 1 Ti is now 2.43 Å away), and lies 0.6 Å off the site. At a charge of +3, it has 1 O at 1.24 Å and 2 Ti at 2.01 to 2.04 Å, where O had 3 Ti at 1.97 to 2.10 Å (of which 1 Ti is now 3.13 Å away), and lies 1.8 Å off the site.", "At a charge of +3, HSE06 leaves a force of 1.1 eV/Å, net of any in the perfect cell, on an atom, so that state might gain up to some tenths of an eV by relaxing.", "No charge more positive than +3 was calculated, though it may reach one, so a level may be missing. Only the nearest neighbours are listed, so longer bonds may be left out.", "The remaining notes are on the crystal's structure and ground state.", "The crystal's relaxation moved far from the starting structure.", "The crystal lies 44 meV per atom above another structure of this formula, a measured one (COD 2107521) in space group P4mm."], "on_the_method": {"known_error": "Only two deep acceptors' levels were checked, which were 0.06 and 0.13 eV deeper than measured."}}, "run_times": {"this_property": ["Our DFT code, r²SCAN single point (20 atoms, 30 k-points): 6 s on 4 vCPUs (AMD EPYC).", "Our DFT code, HSE06 single point with band energies (20 atoms, 16 k-points, bands at 3 k-points): 80 s on 16 vCPUs (Intel Xeon).", "Our DFT code, r²SCAN single point with band energies (20 atoms, 54 k-points, bands at 4 k-points): 16 s on 4 vCPUs (Intel Xeon).", "Our DFT code, r²SCAN DFPT Γ-point phonons, permittivity and Born charges with their ground state (20 atoms, 30 k-points, further k-points of its own for the field's response): 29 s on 16 vCPUs (AMD EPYC).", "pydefect, finite-size charge corrections, 30 runs: 2 to 4 s each on 4 vCPUs, summing to 64 s.", "Its runs, timed or not, include those on the perfect crystal, and the semilocal search for the defect's structures."]}}